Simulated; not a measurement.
{"formula": "AgGaSnS4", "space_group": "I-4", "property": "spin–orbit splittings at the band edges", "method": {"name": "r²SCAN with spin–orbit coupling", "program": "dft", "known_error": "In our tests on 11 semiconductors with no atom heavier than tellurium, r²SCAN's split-off energies were typically 5% under the measured ones (in Carrier and Wei, arXiv:cond-mat/0403409), while its gaps are usually too narrow, and its spin splittings have had only one test against measurement (Sakano et al., arXiv:1205.3005)."}, "notes": ["The bands, and so the gap, were made self-consistent with spin–orbit coupling, with no atom moved.", "Coordinates of k are in the reciprocal axes of the conventional cell.", "The remaining notes are on the crystal's structure and ground state.", "r²SCAN+rVV10 puts Cu's and Ag's filled d levels too high, so such a compound's gap is typically 0.6 to 1.1 eV too narrow, and can close."], "values": {"r²SCAN_gap_without_the_coupling_eV": 1.95, "r²SCAN_gap_with_the_coupling_eV": 1.93, "valence_top_at": "near k = (0.65, 0.06, 0)", "conduction_bottom_at": "Γ", "valence_spin_splitting_meV": 17, "conduction_spin_splitting_meV": 0, "conduction_spin_splitting_coefficient_α_eV_Å": "under 0.05"}, "structure": {"cell": {"a": 5.702, "c": 10.171}, "sites": [["Ag", "2a", 0, 0, 0], ["Ga", "2c", 0, 0.5, 0.25], ["Sn", "2b", 0, 0, 0.5], ["S", "8g", 0.2381, 0.2434, 0.3591]], "relaxed_in": "r²SCAN+rVV10", "starting_structure": "a calculated one, made by putting other elements into a structure from the Materials Project or the Crystallography Open Database and relaxing it with the learned potential PET-OMat"}, "ground_state": {"method": "r²SCAN+rVV10", "program": "dft", "energy_above_hull_meV_per_atom": 37, "magnetic_order": "none"}, "notes_on_the_results": {"notes": ["Without the coupling, neither edge is a threefold level that lies clear of the other bands, so no split-off energy is given.", "Spins at the valence edge: the band's two branches lie 17 meV apart. The edge is a valley away from the k-points at which time reversal makes them meet, so it has no linear coefficient.", "Spins at the conduction edge: the band's two branches lie within 1 meV of each other. Near Γ they have no splitting that is linear in k, or one with a coefficient under 0.05 eV Å. The fit gives about 0.041, which is too small to be resolved here."]}, "run_times": {"this_property": ["r²SCAN single point, 2 runs (7 atoms): 7 s (4×4×4 k-mesh) and 9 s (245 k-points) on 4 vCPUs (AMD EPYC).", "r²SCAN single point with band energies, 3 runs (7 atoms, 4×4×4 k-mesh): from 8 s (bands at 18 k-points) to 13 s (bands at 62 k-points) on 4 vCPUs (AMD EPYC), summing to 29 s.", "r²SCAN+SOC single point with band energies (7 atoms, 4×4×4 k-mesh, with a search for the band edges over many further k-points): 20 s on 16 vCPUs (AMD EPYC).", "Together these used 8.3 vCPU-minutes."]}}